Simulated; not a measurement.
{"defect": "H in place of O", "place": "1.8 Å from the electrode's outer plane at interface 1", "stack": "amorphous HfO₂ between Ti₃AlC(001) electrodes", "series": ["H in place of O, in a stack of amorphous HfO₂ between Ti₃AlC(001) electrodes, by its depth", "Impurities in place of O at interface 1, in a stack of amorphous HfO₂ between Ti₃AlC(001) electrodes, by the element", "H in place of O at the interface, for amorphous HfO₂ between electrodes, by the electrode"], "model": "The clean cell has 285 atoms and an area of 139 Å², with sides of 11.8 and 11.8 Å. It repeats the electrode and the oxide with no vacuum, so it's a shorted capacitor with two interfaces, whose outer planes of metal are 18.5 Å apart. The electrode is 5 atomic planes of cubic antiperovskite Ti₃AlC(001), ending in its planes of Ti and Al, as a stand-in for TiAlC. It has r²SCAN's lattice. The oxide has its exact formula, with no further oxygen for the electrode. So thin a glass lies partly in layers along the electrodes. The learned potential PET-MAD melted the oxide and cooled it over 19 ps to its bulk's density, with springs that kept the electrode whole and the layers from mixing. r²SCAN took the lowest of 3 such stacks, tried 14 local disturbances on it (none of the last round lowered it by over 0.06 eV), and relaxed its atoms and period. It is one model, and a real interface has many structures. A barrier comes from a straight line through the oxide's inner potentials, extended towards the metal, though in a glass they can bend. ", "method": "Plane-wave PAW DFT, with waves that fade out about a cutoff of 510 eV and end at 561, a shifted 2×2×1 k-mesh and 0.2 eV of Gaussian smearing, extrapolated to none. The meta-GGA r²SCAN relaxed all the atoms. The screened hybrid HSE06, the meta-GGA LAK and the GGA PBEsol are single points on its structures. Each functional's last run had a search for lower electronic states, and a free spin unless a note says otherwise. A hybrid gives the oxide the widest gap of these, and is the least suited to the metal. The learned potential PET-MAD relaxed 14 starts at this site. r²SCAN relaxed 3 of the resulting forms. Before r²SCAN's lowest form was chosen, another learned potential relaxed 64 distortions of the best so far, and r²SCAN relaxed 2 of the new forms that it gave. The lattice is the clean stack's. Every formation energy includes r²SCAN's step to a 4×4×1 mesh, which is +0.00 eV. The oxide's band edges are its bulk's in the same functional, lined up by the potential at its inner atoms. A glass's lie in the tails of its bands. The cell is neutral, so any charge on the defect comes from the electrodes, whose Fermi level sets it. Every value is for this cell's 7.2 × 10¹³ defects per cm², with no correction to a lone defect. Inside the oxide that density favours smaller charges, lowers a positive defect's levels and raises a negative one's. No value has vibrations or temperature.", "known_errors": "Against 10 measured barriers for electrons, in stacks with stoichiometric interfaces, HSE06 was 1.34 eV off on average (42% of their size), mostly too low. That failed our check, as it did no better between like cases than predicting no change. Against 8 measured barriers for electrons, in stacks with oxidised interfaces, HSE06 was 0.80 eV off on average (25% of their size), mostly too low. That failed our check, as it did no better between like cases than predicting no change. A defect's shift of the barrier had the measured sign in 9 of 9 cases in HSE06, as a median over sites, though 7 of those medians were under 0.1 eV. No formation energy or size of a shift was checked. Where this model's barriers differ from a real gate's, a defect inside the oxide can take another charge there, and its energy differs by about its charge times that. In r²SCAN, doubling the cell's area (at one k-point) lowered the formation energies of charged defects inside the oxide by 0.07 to 0.21 eV in HfO₂ (four cases, averaging 3.5% of their mean size) and by 0.4 to 0.5 eV in SiO₂ (three, 23%). It moved two in amorphous Al₂O₃ by −0.1 and +0.7 eV, the second of which had rebuilt the small cell's glass, and two at an interface by up to 0.06 eV. A harder search, from other random starts, agreed within 0.02 eV in 22 of 23 sampled cases, and lowered one O vacancy in a glass by 1.4 eV (23%). Both used only PET-MAD. Further starts from another learned potential lowered 5 of 50 cases by over 0.1 eV, by a median of 0.4 eV (19%) and up to 4.8, and the method says whether this case had those. No search annealed, so a lower form can still be missed, above all in a glass.", "notes": ["In r²SCAN and PBEsol the oxide's inner atoms hold a little charge at the Fermi level, in the tails of the electrode's states or in states of their own.", "With a free spin HSE06 makes a false magnet of this electrode (0.10 μB on its average atom), so its values here have no spin."], "conventions": "A formation energy exchanges atoms with H₂ molecules and O₂ molecules. Edges and peaks count from the Fermi level, and the near atoms' places from the defect, with z rising through the oxide from interface 1 to 2. The barrier runs from the Fermi level to the oxide's conduction edge. The bands' shift fades towards a far electrode because the two are shorted. The barrier's shift follows that of the bands back to the nearer interface, and a positive one raises the electrode's effective work function. A peak is one in the density of Kohn–Sham states on the oxide's atoms near the defect, between −5 and +2.8 eV, and isn't a charge transition level. An orbital of both spins that lay wholly on those atoms would count as two states.", "the_site_in_the_clean_stack_in_r²SCAN": [{"atom": "O237", "bonds_angstrom": ["Al 1.83", "Hf 2.07", "Hf 2.14"], "bader_charge": -1.54}], "formation_energy_eV": {"HSE06": 5.17, "LAK": 5.37, "r²SCAN": 5.36, "PBEsol": 4.99}, "electron_barrier_of_the_clean_interface_eV": {"HSE06": 1.19, "LAK": 0.94, "r²SCAN": 0.91, "PBEsol": 0.75}, "shift_of_that_barrier_eV": {"HSE06": -0.06, "LAK": -0.04, "r²SCAN": -0.04, "PBEsol": -0.03}, "agreement_of_the_functionals": {"formation_energy": "the same sign in all, with a spread of 0.38 eV, or 7% of its mean size", "shift_of_the_barrier": "the same sign in all, with a spread of 0.03 eV"}, "relaxed_structure": {"r²SCAN": {"bonds_angstrom": {"H286": {"Al85": 1.92, "Hf154": 2.14, "Hf137": 2.15}}, "largest_move_of_a_host_atom_angstrom": {"within 5 Å": 0.14, "beyond": 0.07}, "near_atoms_angstrom": {"H286": [0.0, 0.0, 0.0], "Al85": [0.65, -0.22, -1.79], "Hf154": [-0.82, 1.67, 1.06], "Hf137": [-0.71, -1.74, 1.04], "O208": [-1.25, -0.06, 2.13], "O201": [1.35, -1.1, 1.9], "O218": [-2.44, -1.12, 0.14], "O185": [0.61, 2.95, 0.31], "Ti86": [-2.5, -0.37, -1.7], "O140": [-2.65, 1.71, -0.06], "O259": [0.43, 1.63, 2.67], "O179": [0.73, -3.23, 0.28], "Ti84": [0.7, 2.92, -1.69], "Hf170": [2.65, -2.28, 0.76], "O145": [3.56, -0.47, 0.25], "Hf111": [2.24, 0.38, 3.02], "O106": [2.82, 1.85, 1.82]}}}, "other_minima_without_the_electronic_search": {"r²SCAN": [{"eV_higher": 0.25, "bonded_to": "one Al, one Hf and one Ti"}, {"eV_higher": 0.58, "bonded_to": "one Al, one Hf and one Ti"}]}, "electrons": {"HSE06": {"oxide_edges_nearest_the_defect_in_the_clean_stack_eV": {"valence": -4.36, "conduction": 1.19}, "those_edges_as_the_layer_of_defects_shifts_them_eV": {"valence": -4.42, "conduction": 1.13}, "peaks_that_it_adds_in_that_gap": "none found", "bader_electrons_gained_by_the_electrode": 0.42, "bader_charges": {"H286": -0.79, "Al85": -0.66, "Hf154": 2.66, "Hf137": 2.67}, "their_changes_from_the_clean_stack": {"Al85": -0.51, "Hf154": -0.08, "Hf137": -0.08}, "shift_of_the_oxide's_bands_eV_by_distance_from_that_interface": {"4 Å": -0.06, "7 Å": -0.04, "9 Å": -0.04, "12 Å": -0.02, "14 Å": -0.01}}, "LAK": {"oxide_edges_nearest_the_defect_in_the_clean_stack_eV": {"valence": -3.65, "conduction": 0.94}, "those_edges_as_the_layer_of_defects_shifts_them_eV": {"valence": -3.69, "conduction": 0.89}, "peaks_that_it_adds_in_that_gap": "none found", "bader_electrons_gained_by_the_electrode": 0.42, "bader_charges": {"H286": -0.81, "Al85": -0.9, "Hf154": 2.67, "Hf137": 2.68}, "their_changes_from_the_clean_stack": {"Al85": -0.49, "Hf154": -0.08, "Hf137": -0.07}, "spin_on_the_near_atoms_muB": 0.04, "shift_of_the_oxide's_bands_eV_by_distance_from_that_interface": {"4 Å": -0.04, "7 Å": -0.02, "9 Å": -0.03, "12 Å": -0.01, "14 Å": -0.01}}, "r²SCAN": {"oxide_edges_nearest_the_defect_in_the_clean_stack_eV": {"valence": -3.54, "conduction": 0.91}, "those_edges_as_the_layer_of_defects_shifts_them_eV": {"valence": -3.58, "conduction": 0.86}, "peaks_that_it_adds_in_that_gap": "none found", "bader_electrons_gained_by_the_electrode": 0.41, "bader_charges": {"H286": -0.79, "Al85": -0.7, "Hf154": 2.61, "Hf137": 2.62}, "their_changes_from_the_clean_stack": {"Al85": -0.49, "Hf154": -0.08, "Hf137": -0.08}, "spin_on_the_near_atoms_muB": 0.03, "shift_of_the_oxide's_bands_eV_by_distance_from_that_interface": {"4 Å": -0.05, "7 Å": -0.03, "9 Å": -0.03, "12 Å": -0.01, "14 Å": -0.01}}, "PBEsol": {"oxide_edges_nearest_the_defect_in_the_clean_stack_eV": {"valence": -3.14, "conduction": 0.75}, "those_edges_as_the_layer_of_defects_shifts_them_eV": {"valence": -3.18, "conduction": 0.71}, "peaks_that_it_adds_in_that_gap": "none found", "bader_electrons_gained_by_the_electrode": 0.4, "bader_charges": {"H286": -0.74, "Al85": -0.48, "Hf154": 2.48, "Hf137": 2.5}, "their_changes_from_the_clean_stack": {"Al85": -0.46, "Hf154": -0.09, "Hf137": -0.09}, "spin_on_the_near_atoms_muB": 0.0, "shift_of_the_oxide's_bands_eV_by_distance_from_that_interface": {"4 Å": -0.04, "7 Å": -0.02, "9 Å": -0.02, "12 Å": -0.01, "14 Å": -0.01}}}, "run_times": ["search of the defect's forms with the learned potential PET-MAD (285 atoms): 238 s on 16 vCPUs (AMD EPYC).", "relaxation with r²SCAN (285 atoms): 162 s on 16 vCPUs (AMD EPYC).", "single point with r²SCAN, 3 runs (285 atoms): 2,310 to 3,974 s each on 32 vCPUs (AMD EPYC).", "relaxation with r²SCAN, 6 runs (285 atoms): 1,094 to 2,867 s each on 32 vCPUs (AMD EPYC, Intel Xeon).", "relaxations with a learned potential, and not DFT (285 atoms): 13 s on one shared H100.", "single point with r²SCAN, 2 runs (285 atoms): 122 to 148 s each on one H200.", "single point with HSE06, 2 runs (285 atoms): 116 to 978 s each on one H200.", "single point with HSE06 (285 atoms): 115 s on one H100.", "single point with LAK, 2 runs (285 atoms): 3,416 to 4,958 s each on 32 vCPUs (AMD EPYC).", "single point with PBEsol, 2 runs (285 atoms): 959 to 1,187 s each on 32 vCPUs (AMD EPYC, Intel Xeon)."]}